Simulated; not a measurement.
{"formula": "CuCdBr4", "space_group": "P2_1/c", "property": "relaxed structure and formation energy", "method": {"name": "r²SCAN+U+rVV10 (U = 3 eV on Cu)", "program": "dft", "known_error": "On oxides, oxysalts and halides of mono- and divalent Cu in our tests, each left out of the fit of its elements' energies, it missed measured formation enthalpies by 0.02 eV per atom on average. Its competing phases and elements may have used any of our builds. Put on one zero, their energies agreed within 0.13 meV per atom in nine of ten, but about one magnetic run in fifty ended in another state."}, "notes": ["A learned potential took the relaxation's first steps, and DFT finished it. No distortion of lower symmetry was looked for, except any that an order of spins or orbitals brings, so the crystal may be unstable against one.", "The hull is built from a list of measured and predicted phases of these elements, in the same method. Most of those were relaxed by a learned potential and then loosely by DFT, which in a few left the potential's cell as it was.", "The energies of the metals with a U, and of O₂, F₂ and Cl₂, each have a shift that is fitted to measured formation enthalpies.", "A label such as Br1 counts that element's sites, in the structure's order.", "The formation energy is relative to Cu's fitted energy, hcp Cd and solid Br₂.", "Our list of phases has no other structure of this formula, so none was compared.", "Its gap is called direct or indirect in the zone of the magnetic cell, which is twice as large as the crystal's primitive cell and folds its bands.", "In our tests on five chlorides and bromides, the gap in r²SCAN with a U was up to 1.5 eV too narrow.", "r²SCAN+U+rVV10 can choose the wrong magnetic order, or give one to a crystal that really has none."], "caution": "Some of these results are doubtful; see the notes after them.", "values": {"formation_energy_eV_per_atom": -0.722, "energy_above_hull_meV_per_atom": 28, "band_gap_eV": 0.98, "gap_is_direct": false, "least_direct_gap_eV": 1.03, "density_g_per_cm3": 5.18, "volume_Å3_per_atom": 26.49, "magnetic_order": "antiferromagnetic", "kind_of_order_is_decided_in_this_method": true, "net_moment_μB_per_formula_unit": 0.0, "dimensions_of_bonding": 2, "is_polar": false, "nearest_neighbours_Å": {"Cu–Br": 2.46, "Cd–Br": 2.72}, "neighbours": {"Cu": "6 Br (2 at 2.46, 2 at 2.48 and 2 at 3.00 Å) [CuBr₆ octahedron, uneven bonds]", "Cd": "6 Br (2 at 2.72, 2 at 2.79 and 2 at 2.80 Å) [CdBr₆ octahedron, angles 80 to 100°]", "Br1": "1 Cu at 2.48 Å and 2 Cd at 2.79 and 2.80 Å", "Br2": "2 Cu at 2.46 and 3.00 Å and 1 Cd at 2.72 Å"}, "shortest_distances_of_other_pairs_Å": {"Cu–Cd": 3.83, "Cu–Cu": 3.95, "Cd–Cd": 3.95}, "lowest_mixture_of_other_formulas": [{"formula": "CdBr2", "space_group": "P6_3mc", "share_of_atoms": 0.5, "formation_energy_eV_per_atom": -1.048, "structure_is_from": "the Materials Project"}, {"formula": "CuBr2", "space_group": "C2/m", "share_of_atoms": 0.5, "formation_energy_eV_per_atom": -0.451, "structure_is_from": "the Materials Project"}], "energy_above_that_mixture_meV_per_atom": 28}, "structure": {"cell": {"a": 6.571, "b": 3.952, "c": 13.692, "beta": 116.59}, "sites": [["Cu", "2a", 0, 0, 0], ["Cd", "2d", 0.5, 0, 0.5], ["Br", "4e", 0.1889, -0.0012, 0.879], ["Br", "4e", 0.2787, 0.5951, 0.1247]], "relaxed_in": "r²SCAN+U+rVV10 (U = 3 eV on Cu)", "before_relaxation": {"source": "a calculated one from the Alexandria database", "space_group": "P2_1/c", "cell": {"a": 6.655, "b": 4.095, "c": 14.708, "beta": 114.29}, "sites": [["Cu", "2a", 0, 0, 0], ["Cd", "2d", 0.5, 0, 0.5], ["Br", "4e", 0.1987, 0.0011, 0.8893], ["Br", "4e", 0.2695, 0.6104, 0.1145]]}}, "notes_on_the_results": {"notes": ["Through its 6 Br, Cu shares edges with 2 Cu and 4 Cd. Through its 6 Br, Cd shares edges with 4 Cu and 2 Cd.", "The strongest bonds, judged by their lengths, form layers, and the shortest contact between those is Br–Br at 3.80 Å.", "Occupations of the d shells' natural orbitals, out of 1 for each spin, with U = 3 eV on Cu: Cu, majority 1.00 × 5 and minority 1.00 × 3, 0.99, 0.55.", "The electrons with a U may settle in several states, and this is the lowest that a search found in this cell."]}, "run_times": {"relaxation_and_ground_state": ["The learned potential PET-MAD, first guess at the structure, which DFT may not use (12 atoms): 14 s on 4 vCPUs (Intel Xeon).", "r²SCAN+U+rVV10 single point, 5 runs (12 atoms): from 9 s to 24 s (both of those: 30 k-points, spin-polarised) on 4 vCPUs, summing to 81 s.", "r²SCAN+U+rVV10 single point, 20 runs (spin-polarised): from 4 s (24 atoms, 15 k-points, light settings) to 28 s (24 atoms, 30 k-points, light settings) on 16 vCPUs, summing to 4.3 min.", "r²SCAN+U+rVV10 search for the lowest filling of the orbitals, 2 runs (spin-polarised, light settings): 20 s (12 atoms, 8 k-points) and 40 s (24 atoms, 4 k-points) on 4 vCPUs.", "r²SCAN+U+rVV10 relaxation, 4 runs (spin-polarised): from 15 s (12 atoms, 120 k-points, 2 steps) to 55 s (24 atoms, 72 k-points, 4 steps) on 16 vCPUs (Intel Xeon), summing to 2.3 min.", "r²SCAN+U+rVV10 single point with band energies, 2 runs (24 atoms, 72 k-points, spin-polarised): 42 s (bands at 27 k-points) and 1.9 min (bands at 82 k-points) on 16 vCPUs (Intel Xeon).", "Together these used 2.7 vCPU-hours."]}}